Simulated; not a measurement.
{"formula": "KHICl", "space_group": "Pm", "property": "orbital make-up of the electronic states", "method": {"name": "r²SCAN+rVV10, with Löwdin's projections of the states", "program": "our DFT code", "known_error": "In our tests on 61 crystals, our DFT code and VASP agreed within 0.05 eV on a centre and 1 point on a share nine times in ten, but another choice of orbitals often changes a share by 10 to 60% of itself, and typically moves a centre by 0.1 eV, or by 0.3 for an early metal's d and 0.7 for a metal's p."}, "notes": ["Our DFT code projects the states on free atoms' orbitals, made orthogonal by Löwdin's method, and our own script averages over energy, so counts and shares are approximate.", "A shell's centre is the mean energy of the middle 80% of its filled states, over all its element's atoms, and its marks are the means around their 10% and 90% points. Its count includes its share of the bonds, so a formally empty shell has one too.", "Energies are from the valence-band top, and states are counted down to −12 eV, or −17 for K 3p, I 5p and Cl 3p. A shell may have gaps between its marks, so its centre is a mean and needn't be a level. Weight in a distant band can pull a mark far out, and the centre too.", "The shares of the highest filled and the lowest empty state are means over any states that are degenerate with them. Those within 0.3 eV can differ, since a flatter band nearby can outweigh that state.", "These states are calculated without spin–orbit coupling, which would split I 5p.", "The remaining notes are on the crystal's structure and ground state.", "The gap of a halide in r²SCAN+rVV10 is typically 25 to 35% too narrow, by our tests.", "With spin–orbit coupling a gap in r²SCAN+rVV10 is usually too narrow, so it needn't be nearer the real one than the gap without."], "caution": "Some of these results are doubtful; see the notes after them.", "structure": {"cell": {"a": 4.782, "b": 4.591, "c": 6.5, "beta": 99.71}, "sites": [["K", "1a", 0, 0, 0], ["H", "1b", 0.1542, 0.5, 0.5172], ["I", "1b", 0.4577, 0.5, 0.8286], ["Cl", "1b", 0.9532, 0.5, 0.3441]], "relaxed_in": "r²SCAN+rVV10", "starting_structure": "a calculated one from the Alexandria database"}, "values": {"filled_shells": {"K 3p": {"electrons_per_atom": 6.0, "centre_eV": -12.54, "lower_mark_eV": -12.6, "upper_mark_eV": -12.5}, "H 1s": {"electrons_per_atom": 0.5, "centre_eV": -5.88, "lower_mark_eV": -7.5, "upper_mark_eV": -4.0}, "I 5p": {"electrons_per_atom": 5.7, "centre_eV": -0.57, "lower_mark_eV": -1.1, "upper_mark_eV": -0.2}, "Cl 3p": {"electrons_per_atom": 5.4, "centre_eV": -3.02, "lower_mark_eV": -5.9, "upper_mark_eV": -2.0}}, "shares_within_0.3_eV_of_the_valence_band_top_percent": {"I 5p": 96, "Cl 3p": 3, "the rest": 1}, "shares_within_0.3_eV_of_the_conduction_band_bottom_percent": {"H 1s": 7, "Cl 3p": 2, "I 5p": 2, "the rest": 89}, "shares_of_the_highest_filled_state_percent": {"I 5p": 98, "Cl 3p": 1, "the rest": 1}, "shares_of_the_lowest_empty_state_percent": {"H 1s": 7, "Cl 3p": 1, "the rest": 92}}, "ground_state": {"method": "r²SCAN+rVV10", "program": "our DFT code", "energy_above_hull_meV_per_atom": 57, "magnetic_order": "none"}, "notes_on_the_results": {"notes": ["The highest energy at which K 3p holds most of the states is −12.46 eV, and the next band begins 1.55 eV above that.", "The rest of the states lies in shells that aren't named, such as most elements' outer s, or in no orbital, as between the atoms. At the conduction-band bottom it is so large that the named shells are a poor description. Most metals' empty p shells aren't projected on, so their neighbours' counts and shares take in part of that weight."]}, "run_times": {"this_property": ["Our DFT code, r²SCAN+rVV10 single point with density of states (4 atoms, 144 k-points, 1,296-point k-mesh for the density of states): 39 s on 16 vCPUs (Intel Xeon)."]}}